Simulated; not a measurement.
{"formula": "YIrAl5", "space_group": "P4/mmm", "property": "Bader charges", "method": {"name": "r²SCAN, with Bader's analysis of the density", "program": "our DFT code", "known_error": "In our tests on over 100 crystals, our DFT code's and VASP's mean charges of an element differed by 0.01 e in the median, and by about 0.3 e at most, in perchlorates, where our DFT code's match a calculation with all the electrons."}, "notes": ["Sites are numbered by element in the order of the structure's list, and are given only where an element's atoms differ by 0.05 e or more.", "A Bader charge is not an oxidation state: in a salt it's usually smaller, and in an alloy it also counts how the atoms share the space.", "Our own script averages the atoms' charges, and gives any maximum of the density on a bond between two like atoms of a non-metal or metalloid to those atoms.", "Electrons between the atoms, as in an electride, count as an atom's unless the density has a maximum there.", "The values leave out spin–orbit coupling."], "structure": {"cell": {"a": 4.282, "c": 6.9}, "sites": [["Y", "1a", 0, 0, 0], ["Ir", "1b", 0, 0, 0.5], ["Al", "1c", 0.5, 0.5, 0], ["Al", "4i", 0, 0.5, 0.3061]], "relaxed_in": "r²SCAN", "starting_structure": "a calculated one from the Alexandria database"}, "values": {"mean_charges_e": {"Y": 1.34, "Ir": -5.18, "Al": 0.77}, "charges_of_unlike_sites_e": {"Al1": -0.66, "Al2": 1.12}, "mean_basin_volumes_Å3": {"Y": 15.4, "Ir": 41.7, "Al": 13.9}}, "ground_state": {"method": "r²SCAN", "program": "our DFT code", "energy_above_hull_meV_per_atom": 25, "magnetic_order": "none"}, "run_times": {"this_property": ["Our DFT code, r²SCAN single point with Bader charges (7 atoms, 640 k-points): 11 s on 4 vCPUs (AMD EPYC)."]}}